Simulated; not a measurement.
{"material": "amorphous Sc₀.₇Si₀.₃O₁.₆₅ on Ge", "family": "amorphous insulators on silicon, germanium and other cubic channels", "design": {"channel": "Ge", "host": "Sc", "guest": "Si", "share": 0.3, "nitrogen": 0}, "what": "one periodic stack of amorphous Sc₀.₇Si₀.₃O₁.₆₅ and Ge(001), with two interfaces", "formula": "Sc36Ge88O100Si15", "method": "A stack is periodic, with two abrupt interfaces on Ge(001), and has no native oxide, interlayer, hydrogen or fixed charge. The insulator has just enough extra anions to take the electrons of the faces' cut bonds. The insulator was melted and quenched between the faces by the learned potential PET-MAD, with every mass set to 25 u, under restraints that keep the channel whole, its back bonds free of anions, the anions apart and the film unpolarised. Then r²SCAN relaxed it for up to about eight steps at one k-point, with the channel's inner planes held, and lined up the two sides by the potentials at their atoms. The insulator's edges are medians over 6 cells of the glass alone, which PET-MAD quenched and r²SCAN relaxed. They are from PBE0 with 1/ε∞ of exact exchange, in one snapshot of PET-MAD's zero-point and 300 K vibrations. The channel's edges are HSE06's at r²SCAN's lattice, with the valence edge raised as spin–orbit coupling raises r²SCAN's. The code is our DFT code, but for the channel's lattice and spin–orbit shift and the glass's ε∞, which are VASP's.", "check_against_measurements": {"summary": "This method failed its check, against internal photoemission from one group on 12 channels and photoemission from seven groups on silicon. Between channels, a change in the insulator's conduction edge over the channel's valence edge was 0.68 eV off (root mean square), where 0.5 was allowed and predicting no change gives 0.70. A change of insulator was 0.69 eV off for electrons, against 0.64, and 0.87 for holes, against 0.92. Without silica, both were about twice as far off as predicting no change. Against internal photoemission, the conduction edges of insulators other than silica lay 0.5 eV too low on silicon, on average, and 0.5 eV too high on germanium. Barriers for holes were 0.7 eV too high on average, and Al₂O₃'s and HfO₂'s on silicon 0.9 to 2.3 eV too high. Nine of the alloy channels weren't compared, SiGe among them. The channel's gap, which the barrier for electrons subtracts, is unchecked, as are the density, the permittivity and the bonds.", "properties": {}}, "caveats": ["The potential feels no long-range field, and it sets where the ions near the interface end up, and so the interface's dipole. Melting eight pairs again in r²SCAN moved their mean barriers by up to 0.7 eV, and the standard errors leave that out.", "A stack has a gap if r²SCAN gives it over 0.3 eV at its one k-point. The others are averaged in, and the mean is unsound if they are the majority.", "By our own rule, a cell is partly crystallised if its cations' strongest Bragg peak is over half a perfect crystal's. Glassy ones have 0.15 to 0.4 of it, and some lie between.", "The hybrid's gaps of these glasses can miss those of real films by about 2 eV either way. Silica's is 9.9 eV against a measured 8.9 (Afanas'ev and Stesmans, 2000)."], "this_stack": {"electron_barrier_ev": 3.435, "hole_barrier_ev": 2.785, "r2scan_gap_at_one_k_point_ev": 0.8}, "mean_of_all_stacks": {"electron_barrier_ev": 3.12, "hole_barrier_ev": 3.101, "percent_with_a_gap": 80.0}, "partly_crystallised": false, "strongest_bragg_peak_of_the_cations": 0.303, "mean_atom_of_the_channel_faces": {"bonds_to_insulator_anions": 2.0, "bonds_to_insulator_cations": 0.0, "bonds_along_the_face": 0.0, "share_with_under_four_bonds": 0.0}, "largest_force_left_ev_angstrom": 0.039, "quench_ps": 13.8, "structure_from_learned_potential": {"lattice_angstrom": [[11.361, 0.0, 0.0], [0.0, 11.361, 0.0], [0.0, 0.0, 32.455]], "sites_fractional": [["Ge", 0.9784, 0.9988, 0.4384], ["Ge", 0.2872, 0.2867, 0.4397], ["Ge", 0.983, 0.4622, 0.4398], ["Ge", 0.2713, 0.788, 0.4424], ["Ge", 0.4944, 0.9825, 0.4354], ["Ge", 0.7663, 0.257, 0.4396], ["Ge", 0.4893, 0.4996, 0.4391], ["Ge", 0.7749, 0.7877, 0.4417], ["Ge", 0.134, 0.3756, 0.3942], ["Ge", 0.384, 0.1324, 0.3965], ["Ge", 0.1271, 0.8859, 0.3976], ["Ge", 0.3735, 0.6393, 0.3966], ["Ge", 0.6228, 0.3729, 0.3973], ["Ge", 0.8715, 0.1257, 0.3916], ["Ge", 0.6303, 0.8728, 0.3924], ["Ge", 0.8859, 0.6333, 0.4018], ["Ge", 0.0038, 0.2512, 0.3504], ["Ge", 0.2519, 0.0088, 0.3525], ["Ge", 0.0053, 0.7537, 0.3534], ["Ge", 0.253, 0.5067, 0.3516], ["Ge", 0.5021, 0.2524, 0.3507], ["Ge", 0.7488, 0.0007, 0.3492], ["Ge", 0.5026, 0.7495, 0.3501], ["Ge", 0.7524, 0.5062, 0.3548], ["Ge", 0.125, 0.125, 0.3063], ["Ge", 0.375, 0.375, 0.3063], ["Ge", 0.125, 0.625, 0.3063], ["Ge", 0.375, 0.875, 0.3063], ["Ge", 0.625, 0.125, 0.3063], ["Ge", 0.875, 0.375, 0.3063], ["Ge", 0.625, 0.625, 0.3063], ["Ge", 0.875, 0.875, 0.3063], ["Ge", 0.0, 0.0, 0.2625], ["Ge", 0.25, 0.25, 0.2625], ["Ge", 0.0, 0.5, 0.2625], ["Ge", 0.25, 0.75, 0.2625], ["Ge", 0.5, 0.0, 0.2625], ["Ge", 0.75, 0.25, 0.2625], ["Ge", 0.5, 0.5, 0.2625], ["Ge", 0.75, 0.75, 0.2625], ["Ge", 0.125, 0.375, 0.2188], ["Ge", 0.375, 0.125, 0.2188], ["Ge", 0.125, 0.875, 0.2188], ["Ge", 0.375, 0.625, 0.2188], ["Ge", 0.625, 0.375, 0.2188], ["Ge", 0.875, 0.125, 0.2188], ["Ge", 0.625, 0.875, 0.2188], ["Ge", 0.875, 0.625, 0.2188], ["Ge", 0.0, 0.25, 0.175], ["Ge", 0.25, 0.0, 0.175], ["Ge", 0.0, 0.75, 0.175], ["Ge", 0.25, 0.5, 0.175], ["Ge", 0.5, 0.25, 0.175], ["Ge", 0.75, 0.0, 0.175], ["Ge", 0.5, 0.75, 0.175], ["Ge", 0.75, 0.5, 0.175], ["Ge", 0.125, 0.125, 0.1313], ["Ge", 0.375, 0.375, 0.1313], ["Ge", 0.125, 0.625, 0.1313], ["Ge", 0.375, 0.875, 0.1313], ["Ge", 0.625, 0.125, 0.1313], ["Ge", 0.875, 0.375, 0.1313], ["Ge", 0.625, 0.625, 0.1313], ["Ge", 0.875, 0.875, 0.1313], ["Ge", 0.0058, 0.9982, 0.0836], ["Ge", 0.2504, 0.25, 0.0892], ["Ge", 0.0036, 0.4971, 0.0875], ["Ge", 0.2521, 0.755, 0.0845], ["Ge", 0.4995, 0.0054, 0.0852], ["Ge", 0.7496, 0.2497, 0.0842], ["Ge", 0.5001, 0.5031, 0.0885], ["Ge", 0.7548, 0.7491, 0.0896], ["Ge", 0.1378, 0.3796, 0.0456], ["Ge", 0.3688, 0.1358, 0.0418], ["Ge", 0.1371, 0.8769, 0.0344], ["Ge", 0.3921, 0.6378, 0.0441], ["Ge", 0.6194, 0.3834, 0.0428], ["Ge", 0.8869, 0.134, 0.0398], ["Ge", 0.6439, 0.8843, 0.0473], ["Ge", 0.8794, 0.6245, 0.0464], ["Ge", 0.0266, 0.2554, 0.9984], ["Ge", 0.2365, 0.0422, 0.9897], ["Ge", 0.9974, 0.738, 0.9969], ["Ge", 0.2651, 0.5106, 0.0045], ["Ge", 0.4701, 0.2864, 0.9991], ["Ge", 0.7921, 0.9748, 0.0], ["Ge", 0.5361, 0.7553, 0.0027], ["Ge", 0.7288, 0.5308, 0.0035], ["O", 0.0339, 0.4467, 0.8724], ["O", 0.5548, 0.0535, 0.8866], ["Sc", 0.269, 0.9995, 0.6355], ["O", 0.7362, 0.7918, 0.902], ["Sc", 0.6166, 0.8657, 0.7525], ["O", 0.2245, 0.8834, 0.6819], ["O", 0.9987, 0.005, 0.5652], ["Si", 0.0228, 0.8759, 0.5855], ["O", 0.0574, 0.8622, 0.7905], ["O", 0.1399, 0.3283, 0.5673], ["O", 0.644, 0.2945, 0.7738], ["O", 0.4773, 0.7525, 0.6228], ["Sc", 0.7974, 0.3505, 0.7572], ["O", 0.9908, 0.7394, 0.7079], ["O", 0.7905, 0.9553, 0.7474], ["O", 0.8492, 0.7355, 0.817], ["O", 0.9037, 0.9966, 0.8733], ["O", 0.9962, 0.7536, 0.5591], ["Sc", 0.5407, 0.4336, 0.7387], ["O", 0.515, 0.5156, 0.9211], ["Sc", 0.5249, 0.1734, 0.7601], ["O", 0.3594, 0.2325, 0.7759], ["O", 0.7023, 0.321, 0.5779], ["O", 0.8061, 0.6189, 0.6323], ["O", 0.5157, 0.2059, 0.9578], ["O", 0.627, 0.6127, 0.8529], ["Sc", 0.5199, 0.1361, 0.6666], ["Sc", 0.0682, 0.1699, 0.6009], ["O", 0.651, 0.9286, 0.813], ["Si", 0.3929, 0.4461, 0.9195], ["O", 0.7567, 0.9937, 0.9479], ["Si", 0.5228, 0.8608, 0.6521], ["O", 0.2702, 0.3415, 0.6611], ["O", 0.918, 0.4083, 0.8056], ["O", 0.1708, 0.5472, 0.5434], ["O", 0.758, 0.5425, 0.5286], ["O", 0.399, 0.6372, 0.8455], ["Sc", 0.3266, 0.2989, 0.6047], ["O", 0.5105, 0.8263, 0.8727], ["Si", 0.4778, 0.7503, 0.5723], ["Sc", 0.8976, 0.8754, 0.916], ["O", 0.9515, 0.4762, 0.5679], ["O", 0.8672, 0.9045, 0.4638], ["O", 0.5951, 0.6777, 0.556], ["Sc", 0.4259, 0.1564, 0.9067], ["O", 0.3508, 0.0838, 0.8541], ["Sc", 0.6125, 0.9208, 0.9202], ["O", 0.0846, 0.8535, 0.9124], ["O", 0.1189, 0.142, 0.9779], ["Sc", 0.078, 0.2544, 0.5093], ["O", 0.145, 0.3207, 0.8242], ["O", 0.1209, 0.646, 0.855], ["O", 0.3864, 0.3257, 0.8932], ["Sc", 0.3503, 0.5135, 0.5258], ["Sc", 0.2973, 0.2488, 0.7144], ["O", 0.6642, 0.128, 0.6246], ["Si", 0.7794, 0.0712, 0.718], ["O", 0.2872, 0.7454, 0.7517], ["O", 0.3092, 0.7722, 0.9113], ["O", 0.8485, 0.3894, 0.4277], ["Sc", 0.0036, 0.1631, 0.693], ["Sc", 0.4881, 0.9728, 0.8334], ["O", 0.4793, 0.8796, 0.5536], ["O", 0.9841, 0.3503, 0.96], ["O", 0.4939, 0.8489, 0.7019], ["Sc", 0.5822, 0.0069, 0.5349], ["O", 0.0078, 0.0939, 0.4808], ["O", 0.9798, 0.6664, 0.947], ["O", 0.2471, 0.5583, 0.7896], ["O", 0.0242, 0.636, 0.7757], ["O", 0.6432, 0.652, 0.9811], ["O", 0.3632, 0.4077, 0.9721], ["Sc", 0.052, 0.8929, 0.6767], ["O", 0.1182, 0.5078, 0.6219], ["Si", 0.383, 0.7628, 0.8692], ["Si", 0.5234, 0.6105, 0.8181], ["O", 0.2318, 0.2313, 0.485], ["Si", 0.6477, 0.6225, 0.5139], ["Sc", 0.1875, 0.7258, 0.5478], ["Sc", 0.6749, 0.5957, 0.9121], ["Sc", 0.9377, 0.5876, 0.8333], ["Sc", 0.8246, 0.3623, 0.5397], ["O", 0.3628, 0.6773, 0.5557], ["O", 0.0094, 0.2765, 0.6455], ["O", 0.9415, 0.2194, 0.5521], ["Sc", 0.2451, 0.1643, 0.8144], ["O", 0.9989, 0.0851, 0.8005], ["O", 0.9014, 0.8634, 0.9831], ["O", 0.5841, 0.0323, 0.4744], ["O", 0.4007, 0.5372, 0.7234], ["O", 0.1805, 0.6081, 0.9761], ["O", 0.7499, 0.9918, 0.5575], ["O", 0.3899, 0.4095, 0.5642], ["Sc", 0.9349, 0.4905, 0.9277], ["O", 0.486, 0.2746, 0.7106], ["O", 0.0239, 0.9963, 0.7269], ["O", 0.3451, 0.0893, 0.6929], ["O", 0.8374, 0.5642, 0.8832], ["O", 0.0029, 0.399, 0.4892], ["O", 0.6358, 0.0876, 0.7145], ["O", 0.9454, 0.227, 0.8582], ["Sc", 0.8883, 0.8037, 0.7608], ["Sc", 0.1589, 0.6822, 0.9185], ["O", 0.3001, 0.0378, 0.9392], ["Sc", 0.7961, 0.6046, 0.6921], ["O", 0.7101, 0.4688, 0.7211], ["O", 0.1243, 0.0771, 0.8641], ["O", 0.12, 0.2705, 0.7195], ["Sc", 0.8629, 0.6275, 0.5786], ["O", 0.5432, 0.1621, 0.5535], ["O", 0.7715, 0.4858, 0.9539], ["Si", 0.0376, 0.6133, 0.7266], ["Si", 0.0944, 0.4644, 0.5759], ["O", 0.3865, 0.8855, 0.4573], ["O", 0.4688, 0.992, 0.7701], ["O", 0.1711, 0.5713, 0.7137], ["O", 0.369, 0.4153, 0.4622], ["Sc", 0.1791, 0.7371, 0.8035], ["O", 0.2084, 0.7413, 0.4882], ["O", 0.6947, 0.7291, 0.4842], ["O", 0.2151, 0.0272, 0.7725], ["O", 0.2754, 0.5205, 0.9049], ["O", 0.9384, 0.8695, 0.626], ["O", 0.848, 0.0506, 0.6745], ["O", 0.4541, 0.9803, 0.6368], ["O", 0.5348, 0.5537, 0.4907], ["O", 0.5114, 0.4895, 0.7954], ["O", 0.9539, 0.511, 0.7078], ["O", 0.5586, 0.7279, 0.7916], ["O", 0.2461, 0.1407, 0.5989], ["Si", 0.9864, 0.0903, 0.8512], ["Sc", 0.2188, 0.9506, 0.8908], ["O", 0.5092, 0.8521, 0.9627], ["O", 0.7498, 0.7327, 0.7322], ["O", 0.8471, 0.194, 0.7325], ["Sc", 0.1083, 0.4064, 0.6723], ["Sc", 0.338, 0.9251, 0.7279], ["Si", 0.2911, 0.6012, 0.7431], ["Sc", 0.2178, 0.4878, 0.8461], ["Si", 0.6057, 0.2251, 0.592], ["Sc", 0.7746, 0.9816, 0.6219], ["O", 0.1659, 0.8627, 0.5935], ["O", 0.6627, 0.8765, 0.6462], ["O", 0.0894, 0.0545, 0.6498], ["O", 0.783, 0.2327, 0.493], ["Sc", 0.8742, 0.0743, 0.5254], ["O", 0.4961, 0.2643, 0.623], ["Si", 0.0073, 0.342, 0.8384], ["Sc", 0.693, 0.7791, 0.8395], ["Si", 0.0767, 0.9939, 0.7729], ["O", 0.3012, 0.8479, 0.8391]]}, "structure_after_r2scan": {"lattice_angstrom": [[11.361, 0.0, 0.0], [0.0, 11.361, 0.0], [0.0, 0.0, 32.455]], "sites_fractional": [["Ge", 0.9719, 0.9904, 0.4364], ["Ge", 0.2781, 0.2794, 0.4377], ["Ge", 0.9792, 0.455, 0.4371], ["Ge", 0.268, 0.7803, 0.4406], ["Ge", 0.4898, 0.9764, 0.4338], ["Ge", 0.7621, 0.2539, 0.4367], ["Ge", 0.4815, 0.4905, 0.437], ["Ge", 0.768, 0.78, 0.4405], ["Ge", 0.1307, 0.3723, 0.3924], ["Ge", 0.3817, 0.1291, 0.3962], ["Ge", 0.1246, 0.8806, 0.397], ["Ge", 0.3718, 0.6342, 0.3958], ["Ge", 0.6177, 0.3687, 0.3963], ["Ge", 0.8671, 0.1197, 0.3906], ["Ge", 0.6261, 0.8685, 0.3914], ["Ge", 0.8832, 0.63, 0.4014], ["Ge", 1.0, 0.2473, 0.3497], ["Ge", 0.2496, 0.006, 0.3519], ["Ge", 0.0021, 0.7507, 0.3524], ["Ge", 0.2513, 0.5038, 0.3504], ["Ge", 0.4987, 0.2488, 0.3495], ["Ge", 0.7451, 0.9964, 0.3479], ["Ge", 0.4996, 0.7461, 0.349], ["Ge", 0.7503, 0.5031, 0.3545], ["Ge", 0.125, 0.125, 0.3063], ["Ge", 0.375, 0.375, 0.3063], ["Ge", 0.125, 0.625, 0.3063], ["Ge", 0.375, 0.875, 0.3063], ["Ge", 0.625, 0.125, 0.3063], ["Ge", 0.875, 0.375, 0.3063], ["Ge", 0.625, 0.625, 0.3063], ["Ge", 0.875, 0.875, 0.3063], ["Ge", 0.0, 0.0, 0.2625], ["Ge", 0.25, 0.25, 0.2625], ["Ge", 0.0, 0.5, 0.2625], ["Ge", 0.25, 0.75, 0.2625], ["Ge", 0.5, 0.0, 0.2625], ["Ge", 0.75, 0.25, 0.2625], ["Ge", 0.5, 0.5, 0.2625], ["Ge", 0.75, 0.75, 0.2625], ["Ge", 0.125, 0.375, 0.2188], ["Ge", 0.375, 0.125, 0.2188], ["Ge", 0.125, 0.875, 0.2188], ["Ge", 0.375, 0.625, 0.2188], ["Ge", 0.625, 0.375, 0.2188], ["Ge", 0.875, 0.125, 0.2188], ["Ge", 0.625, 0.875, 0.2188], ["Ge", 0.875, 0.625, 0.2188], ["Ge", 0.0, 0.25, 0.175], ["Ge", 0.25, 0.0, 0.175], ["Ge", 0.0, 0.75, 0.175], ["Ge", 0.25, 0.5, 0.175], ["Ge", 0.5, 0.25, 0.175], ["Ge", 0.75, 0.0, 0.175], ["Ge", 0.5, 0.75, 0.175], ["Ge", 0.75, 0.5, 0.175], ["Ge", 0.125, 0.125, 0.1313], ["Ge", 0.375, 0.375, 0.1313], ["Ge", 0.125, 0.625, 0.1313], ["Ge", 0.375, 0.875, 0.1313], ["Ge", 0.625, 0.125, 0.1313], ["Ge", 0.875, 0.375, 0.1313], ["Ge", 0.625, 0.625, 0.1313], ["Ge", 0.875, 0.875, 0.1313], ["Ge", 0.0043, 0.9955, 0.0833], ["Ge", 0.2505, 0.2477, 0.0892], ["Ge", 0.0025, 0.4957, 0.0881], ["Ge", 0.251, 0.753, 0.0846], ["Ge", 0.5004, 0.003, 0.0855], ["Ge", 0.7485, 0.2467, 0.0844], ["Ge", 0.5, 0.5007, 0.0885], ["Ge", 0.7544, 0.7478, 0.0895], ["Ge", 0.1304, 0.3721, 0.0459], ["Ge", 0.3652, 0.1279, 0.0416], ["Ge", 0.1306, 0.8685, 0.0335], ["Ge", 0.3854, 0.6293, 0.0438], ["Ge", 0.6123, 0.3743, 0.0421], ["Ge", 0.8796, 0.1251, 0.0389], ["Ge", 0.6375, 0.8762, 0.0462], ["Ge", 0.8728, 0.6162, 0.046], ["Ge", 0.0205, 0.2463, 0.9991], ["Ge", 0.2291, 0.0342, 0.9902], ["Ge", 0.9884, 0.7278, 0.9966], ["Ge", 0.2564, 0.5013, 0.0049], ["Ge", 0.4614, 0.2766, 0.9977], ["Ge", 0.7843, 0.9642, 0.9986], ["Ge", 0.5284, 0.7447, 0.0028], ["Ge", 0.7202, 0.5217, 0.0038], ["O", 0.0152, 0.4246, 0.8713], ["O", 0.5384, 0.0341, 0.8851], ["Sc", 0.2505, 0.9822, 0.6344], ["O", 0.7209, 0.7724, 0.9012], ["Sc", 0.5979, 0.839, 0.7508], ["O", 0.2047, 0.863, 0.68], ["O", 0.9834, 0.9879, 0.5623], ["Si", 0.0071, 0.8582, 0.5823], ["O", 0.0372, 0.8388, 0.7888], ["O", 0.1259, 0.3126, 0.5656], ["O", 0.6205, 0.2656, 0.7733], ["O", 0.4606, 0.7337, 0.6204], ["Sc", 0.7742, 0.3216, 0.758], ["O", 0.9757, 0.7184, 0.7065], ["O", 0.7686, 0.9294, 0.7445], ["O", 0.829, 0.7107, 0.8146], ["O", 0.8866, 0.9716, 0.8709], ["O", 0.9829, 0.7365, 0.5555], ["Sc", 0.5202, 0.4075, 0.7391], ["O", 0.498, 0.4995, 0.9212], ["Sc", 0.5026, 0.1457, 0.7573], ["O", 0.3389, 0.2062, 0.7739], ["O", 0.6867, 0.3055, 0.5771], ["O", 0.7913, 0.5945, 0.6308], ["O", 0.5022, 0.1971, 0.9556], ["O", 0.611, 0.591, 0.8525], ["Sc", 0.5012, 0.1172, 0.664], ["Sc", 0.0511, 0.1518, 0.5986], ["O", 0.6322, 0.9041, 0.811], ["Si", 0.3758, 0.43, 0.9193], ["O", 0.7439, 0.9764, 0.9467], ["Si", 0.5053, 0.8419, 0.6499], ["O", 0.2508, 0.3199, 0.6591], ["O", 0.898, 0.3838, 0.8052], ["O", 0.1577, 0.5318, 0.5418], ["O", 0.7467, 0.5295, 0.527], ["O", 0.3831, 0.6161, 0.8452], ["Sc", 0.3085, 0.2831, 0.6022], ["O", 0.4947, 0.8069, 0.8714], ["Si", 0.4637, 0.7344, 0.57], ["Sc", 0.8838, 0.8548, 0.9152], ["O", 0.9386, 0.4603, 0.5653], ["O", 0.8595, 0.8977, 0.462], ["O", 0.5832, 0.6654, 0.5537], ["Sc", 0.4113, 0.1405, 0.9053], ["O", 0.3331, 0.0633, 0.8535], ["Sc", 0.5991, 0.9031, 0.9191], ["O", 0.0708, 0.8363, 0.9119], ["O", 0.1145, 0.1353, 0.9781], ["Sc", 0.0666, 0.2432, 0.507], ["O", 0.1264, 0.2982, 0.8234], ["O", 0.1016, 0.6251, 0.8546], ["O", 0.3668, 0.3104, 0.8925], ["Sc", 0.3363, 0.498, 0.5231], ["Sc", 0.2774, 0.2268, 0.7122], ["O", 0.6459, 0.1091, 0.6219], ["Si", 0.759, 0.0464, 0.7157], ["O", 0.267, 0.7213, 0.7507], ["O", 0.2948, 0.7549, 0.9103], ["O", 0.8458, 0.3836, 0.424], ["Sc", 0.9832, 0.1418, 0.6908], ["Sc", 0.4715, 0.9519, 0.8322], ["O", 0.4641, 0.8642, 0.5517], ["O", 0.9768, 0.3398, 0.9602], ["O", 0.4756, 0.8273, 0.6995], ["Sc", 0.5678, 0.9917, 0.5334], ["O", 0.9979, 0.085, 0.4789], ["O", 0.9674, 0.6521, 0.9472], ["O", 0.2272, 0.5362, 0.7898], ["O", 0.0041, 0.6122, 0.7742], ["O", 0.6334, 0.6403, 0.9811], ["O", 0.3499, 0.3946, 0.972], ["Sc", 0.0326, 0.8711, 0.6741], ["O", 0.1021, 0.4899, 0.6205], ["Si", 0.3674, 0.7426, 0.8681], ["Si", 0.5068, 0.5867, 0.8179], ["O", 0.2217, 0.2236, 0.4827], ["Si", 0.6385, 0.6116, 0.5118], ["Sc", 0.1752, 0.7106, 0.5451], ["Sc", 0.6597, 0.5775, 0.9119], ["Sc", 0.919, 0.5655, 0.8318], ["Sc", 0.8093, 0.3471, 0.539], ["O", 0.3504, 0.6604, 0.5529], ["O", 0.9906, 0.2564, 0.6434], ["O", 0.9273, 0.2047, 0.5495], ["Sc", 0.2255, 0.1402, 0.8131], ["O", 0.9827, 0.0626, 0.7988], ["O", 0.8935, 0.8531, 0.9821], ["O", 0.5817, 0.018, 0.4734], ["O", 0.3797, 0.5101, 0.7238], ["O", 0.1706, 0.5981, 0.9765], ["O", 0.736, 0.9784, 0.5548], ["O", 0.3735, 0.392, 0.5611], ["Sc", 0.9202, 0.4759, 0.9275], ["O", 0.4659, 0.2517, 0.7086], ["O", 0.0051, 0.9739, 0.7249], ["O", 0.3265, 0.0669, 0.6913], ["O", 0.8221, 0.5474, 0.883], ["O", 0.9987, 0.3893, 0.4859], ["O", 0.6161, 0.0647, 0.7114], ["O", 0.9282, 0.203, 0.8574], ["Sc", 0.8695, 0.7787, 0.7584], ["Sc", 0.145, 0.6652, 0.9181], ["O", 0.2882, 0.0232, 0.9391], ["Sc", 0.7746, 0.5743, 0.6904], ["O", 0.6903, 0.4405, 0.7217], ["O", 0.1071, 0.0533, 0.8627], ["O", 0.1003, 0.248, 0.7174], ["Sc", 0.8505, 0.6109, 0.5776], ["O", 0.5293, 0.1486, 0.5505], ["O", 0.7593, 0.4721, 0.9544], ["Si", 0.0187, 0.5908, 0.725], ["Si", 0.081, 0.4489, 0.5742], ["O", 0.3799, 0.8813, 0.4553], ["O", 0.4501, 0.9664, 0.7684], ["O", 0.1522, 0.5465, 0.7132], ["O", 0.3593, 0.4083, 0.4595], ["Sc", 0.1608, 0.7163, 0.803], ["O", 0.203, 0.7286, 0.4857], ["O", 0.6876, 0.7186, 0.4826], ["O", 0.1966, 0.0018, 0.7709], ["O", 0.2573, 0.5036, 0.905], ["O", 0.9209, 0.8486, 0.6222], ["O", 0.8294, 0.0271, 0.6724], ["O", 0.4358, 0.9609, 0.6348], ["O", 0.5277, 0.5428, 0.488], ["O", 0.4944, 0.4642, 0.7961], ["O", 0.9354, 0.4899, 0.7053], ["O", 0.5411, 0.7023, 0.7904], ["O", 0.2289, 0.1232, 0.5976], ["Si", 0.9698, 0.0666, 0.8496], ["Sc", 0.2063, 0.9326, 0.8908], ["O", 0.4962, 0.8357, 0.9617], ["O", 0.7324, 0.705, 0.7299], ["O", 0.8262, 0.1689, 0.7309], ["Sc", 0.0892, 0.3857, 0.6705], ["Sc", 0.3185, 0.9015, 0.7263], ["Si", 0.2705, 0.5765, 0.743], ["Sc", 0.1972, 0.4657, 0.8465], ["Si", 0.5892, 0.2088, 0.59], ["Sc", 0.7573, 0.963, 0.6193], ["O", 0.1498, 0.846, 0.5908], ["O", 0.645, 0.8577, 0.6434], ["O", 0.0696, 0.0341, 0.6474], ["O", 0.7726, 0.2273, 0.4899], ["Sc", 0.861, 0.0599, 0.5226], ["O", 0.4781, 0.2457, 0.6207], ["Si", 0.9888, 0.319, 0.8377], ["Sc", 0.6761, 0.757, 0.8386], ["Si", 0.0578, 0.9699, 0.7708], ["O", 0.2843, 0.826, 0.8378]]}, "definitions": "The barrier for holes is the channel's valence edge less the insulator's, and that for electrons is the insulator's conduction edge less the channel's. By our own rule, the glass's valence edge passes over one filled level for every 20 anions, which in oxides usually puts it 0.2 to 0.7 eV under the highest, and with nitrogen can put it further. Its conduction edge passes over up to as many empty levels that are spread over fewer than ten atoms.", "run_times": ["r²SCAN and HSE06 on the channel's crystal in our DFT code (8 atoms): 44 s on 16 vCPUs (Intel Xeon).", "melt, quench and vibrations of the glass with PET-MAD, 6 runs (106 atoms): 912 to 1,011 s each on 4 vCPUs (Intel Xeon).", "r²SCAN relaxation of the glass in our DFT code, 6 runs (106 atoms): 208 to 504 s each on 16 vCPUs (AMD EPYC, Intel Xeon).", "levels of the glass in our DFT code, once with HSE06 and twice with dielectric-dependent PBE0, 6 runs (106 atoms): 251 to 939 s each on 16 vCPUs (AMD EPYC, Intel Xeon).", "melt and quench of the insulator on the channel with PET-MAD, 10 runs (239 atoms): 622 to 2,443 s each on 16 vCPUs (AMD EPYC, Intel Xeon).", "r²SCAN relaxation of the stack in our DFT code, 10 runs (239 atoms): 214 to 641 s each on 16 vCPUs (AMD EPYC, Intel Xeon)."]}